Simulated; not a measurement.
{"formula": "In3VO6", "space_group": "R-3", "property": "Raman spectrum", "method": {"name": "harmonic modes at Γ, from force constants by displacements in r²SCAN+U", "program": "The DFT code, with our own scripts for the modes and their symmetries", "known_error": "In our tests on 11 magnets with a gap, ten of them with a U, half of 62 measured Raman lines were met within 1.2%, and nine in ten within 3.8%."}, "notes": ["Only a few kinds of bond are examined in naming a mode's motion, so it may also stretch others.", "Scattering by magnons is left out.", "Wavevectors q are in the reciprocal axes of the conventional cell.", "The remaining notes are on the crystal's structure and ground state.", "In our tests on oxides, the gap in r²SCAN with a U missed measured ones by 0.5 eV on average, and was about as often too wide as too narrow.", "r²SCAN+U can choose the wrong magnetic order, or give one to a crystal that really has none."], "caution": "Some of these results are doubtful; see the notes after them.", "values": {"lines_allowed_by_symmetry": 18, "strongest_line_cm-1": null, "strongest_line_percent_of_area": null, "strongest_line_efficiency_1e-9_per_cm_per_sr": null, "total_efficiency_1e-9_per_cm_per_sr": null, "lines": [{"frequency_cm-1": 91, "symmetry": "Eg", "kinetic_energy_and_motion": "O 66%, In 34%"}, {"frequency_cm-1": 134, "symmetry": "Ag", "kinetic_energy_and_motion": "In 95%"}, {"frequency_cm-1": 143, "symmetry": "Eg", "kinetic_energy_and_motion": "In 91%"}, {"frequency_cm-1": 150, "symmetry": "Ag", "kinetic_energy_and_motion": "In 96%"}, {"frequency_cm-1": 194, "symmetry": "Eg", "kinetic_energy_and_motion": "In 69%, O 31%"}, {"frequency_cm-1": 206, "symmetry": "Ag", "kinetic_energy_and_motion": "In 96%"}, {"frequency_cm-1": 222, "symmetry": "Eg", "kinetic_energy_and_motion": "In 93%"}, {"frequency_cm-1": 296, "symmetry": "Eg", "kinetic_energy_and_motion": "O 96%"}, {"frequency_cm-1": 310, "symmetry": "Ag", "kinetic_energy_and_motion": "O 99%; stretches In–O"}, {"frequency_cm-1": 346, "symmetry": "Eg", "kinetic_energy_and_motion": "O 97%; stretches In–O"}, {"frequency_cm-1": 361, "symmetry": "Ag", "kinetic_energy_and_motion": "O 99%; stretches In–O"}, {"frequency_cm-1": 422, "symmetry": "Ag", "kinetic_energy_and_motion": "O 96%"}, {"frequency_cm-1": 435, "symmetry": "Eg", "kinetic_energy_and_motion": "O 97%; stretches In–O"}, {"frequency_cm-1": 454, "symmetry": "Ag", "kinetic_energy_and_motion": "O 97%; stretches In–O"}, {"frequency_cm-1": 533, "symmetry": "Eg", "kinetic_energy_and_motion": "O 98%; stretches In–O"}, {"frequency_cm-1": 591, "symmetry": "Eg", "kinetic_energy_and_motion": "O 99%; stretches In–O"}, {"frequency_cm-1": 635, "symmetry": "Ag", "kinetic_energy_and_motion": "O 99%; stretches In–O and V–O"}, {"frequency_cm-1": 663, "symmetry": "Ag", "kinetic_energy_and_motion": "O 99%; stretches In–O and V–O"}], "optical_modes_by_where_symmetry_allows_them": {"Raman": "9Ag + 9Eg", "infrared": "10Au + 10Eu"}}, "structure": {"cell": {"a": 9.013, "c": 10.575}, "sites": [["In", "18f", 0.0421, 0.2676, 0.2061], ["V", "3a", 0, 0, 0], ["V", "3b", 0, 0, 0.5], ["O", "18f", 0.0246, 0.2061, 0.4023], ["O", "18f", 0.0261, 0.186, 0.8807]], "relaxed_in": "r²SCAN+U (U = 1 eV on V)", "starting_structure": "a calculated one from the Alexandria database"}, "ground_state": {"method": "r²SCAN+U", "program": "dft", "energy_above_hull_meV_per_atom": 31, "magnetic_order": "ferromagnetic", "kind_of_order_is_decided_in_this_method": false}, "notes_on_the_results": {"notes": ["The lines' areas aren't calculated. The DFT code gives a magnet's only in a GGA, and in PBEsol without a U this one has no gap, or almost none.", "Its harmonic spectrum, by frozen waves, has a mode of 128i cm⁻¹ at q = (0, 1/2, 1), so the crystal may distort at 0 K, and all of this is for the undistorted structure.", "The remaining notes are on the crystal's structure and ground state.", "The magnetic order is undecided, since the lowest states are too close to rank with confidence.", "The gap depends on the order: in r²SCAN+U and on the same k-points, another state, with a net moment of 1.0 μB per formula unit, has a gap that is 0.13 eV wider."]}, "run_times": {"this_property": ["r²SCAN+U finite-difference Γ-point phonons with their ground state (20 atoms, 160 k-points, spin-polarised): 26 min on 16 vCPUs (AMD EPYC).", "PBEsol single point (20 atoms, 54 k-points, spin-polarised): 13 s on 4 vCPUs (AMD EPYC).", "Together these used 7.1 vCPU-hours."]}}